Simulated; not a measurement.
{"formula": "K4Na2Si6O15", "space_group": "C2/c", "property": "point defect", "of": {"defect": "K on Na's site"}, "method": {"name": "r²SCAN supercell at one k-point, searched from several starting structures in PBEsol, corrected for its size, and set against HSE06's band edges", "program": "VASP 6.6.1, with our DFT code for the band edges and the permittivity, and pydefect 0.10.1 for the correction"}, "notes": ["Charges from +2 to −2 were calculated, in a supercell of 108 atoms whose images lie 10.5 Å apart. There, at one mean-value k-point, away from Γ, VASP relaxed 15 defect structures with PBEsol, and then, with r²SCAN, the best at each charge that the defect held. A relaxation stops, often at its first step in the second functional, once it is predicted to gain under 4 meV more in the first or 8 meV in the second, and that gain is counted. One that runs out of steps may have up to 50 meV left. The size correction (after Kumagai and Oba) uses a static permittivity of 5.1 to 6.9 by axis.", "An electron that might trap itself beside it wasn't sought. Only the nearest neighbours are listed, so longer bonds may be left out.", "The remaining notes are on the crystal's structure and ground state.", "The gap in r²SCAN is typically 20 to 30% too narrow, by our tests."], "caution": "Some of these results are doubtful; see the notes after them.", "values": {"stable_charges": null, "transition_levels": null, "formation_energy_with_fermi_level_at_valence_band_top_eV": null, "formation_energy_with_fermi_level_in_mid_gap_eV": null}, "structure": {"cell": {"a": 19.759, "b": 7.329, "c": 12.685, "beta": 117.91}, "sites": [["K", "8f", 0.0634, 0.1257, 0.1686], ["K", "8f", 0.2479, 0.3167, 0.1634], ["Na", "8f", 0.0813, 0.4121, 0.5904], ["Si", "8f", 0.0665, 0.2463, 0.887], ["Si", "8f", 0.1507, 0.1076, 0.5007], ["Si", "8f", 0.1746, 0.4531, 0.3856], ["O", "4e", 0, 0.7249, 0.25], ["O", "8f", 0.0422, 0.3157, 0.9815], ["O", "8f", 0.0867, 0.0254, 0.8961], ["O", "8f", 0.1321, 0.3089, 0.435], ["O", "8f", 0.1441, 0.1144, 0.6194], ["O", "8f", 0.1457, 0.3434, 0.9021], ["O", "8f", 0.1596, 0.4164, 0.2545], ["O", "8f", 0.234, 0.04, 0.5144]], "relaxed_in": "r²SCAN", "starting_structure": "a measured one from the Crystallography Open Database"}, "ground_state": {"method": "r²SCAN", "program": "our DFT code", "energy_above_hull_meV_per_atom": 4, "magnetic_order": "none"}, "notes_on_the_results": {"notes": ["The band edges are HSE06's, by our DFT code, 6.0 eV apart. Aligned by the mean electrostatic potential, HSE06's valence-band top lies 0.82 eV below r²SCAN's, and its conduction-band bottom 0.27 eV above r²SCAN's, whose gap is 4.90 eV with the supercell's settings. Unless it is said below, a deep level stays put while those edges move, so its depth changes by that edge's shift.", "The defect's levels aren't settled, since at a charge of +1 a run didn't finish or didn't settle.", "The study goes on without counting those runs of the defect, so none of the numbers below is settled. As the Fermi level rises through the gap, the defect's charge goes from +1 to 0. (+1/0) lies 1.44 eV above the valence-band top and 4.55 eV below the conduction-band bottom: its hole traps itself on a pair of O that were 3.36 Å apart. That comes from the closed shell's own orbital, counted from the band edge, which avoids the self-interaction that spreads such a carrier. This level moves with that edge, so HSE06's shift is no part of its depth. This study doesn't try the perfect crystal, which may trap a hole as deeply by itself.", "At a charge of 0, it has 6 O at 2.61 to 2.93 Å, where Na had 5 O at 2.28 to 2.70 Å. At a charge of +1 the defect has the trapped hole. It is shared by two O, which close from 3.36 to 2.35 Å and hold 52% and 38% of its orbital.", "Formation energy, not settled: 0.23 eV with the Fermi level in mid-gap (−1.21 eV at the valence-band top and 0.23 eV at the conduction-band bottom), under the conditions of growth that favour the defect most, with chemical potentials, counted from the elements at 0 K, of −2.39 eV for K and −2.42 eV for Na, in equilibrium with solid KNaSi₂O₅ from the Materials Project and solid K₂Si₂O₅ (structure by analogy). Where the energy is below zero, the defect would form until it had moved the Fermi level. These energies put the crystal 4 meV per atom above its competing phases of other formulas, which is within the functional's error, so it is taken as level with them, which narrows the chemical potentials' range or fixes them.", "At a charge of +1 the defect can capture an electron from the conduction-band bottom, which frees 4.55 eV. Its luminescence isn't settled, since its levels aren't, so these numbers are only for information. The atoms then move, by 9.4 amu^½ Å in mass-weighted distance, and give 1.98 eV to phonons, so the emission peaks at 2.57 eV. Of that relaxation, 0.40 eV is the correction for the cell's size, mostly for the ions' polarisation beyond it. The motion and its forces are only those within the cell. By the forces that set off that motion, the phonons' mean energy is 64 meV, and so the Huang–Rhys factor is 31. That makes the band 0.84 eV wide at half its height in the cold, and 0.91 eV at 300 K. The two states' parabolas cross 0.83 eV up, which is the classical barrier to capture without light. Any error in HSE06's gap passes into these energies.", "At a charge of +1 at least one starting structure didn't settle, or rearranged the whole cell, and is left out."], "on_the_method": {"known_error": "This sort of defect wasn't checked systematically, but donors' levels deeper than 0.1 eV were 0.4 eV from measured ones on average, and anion vacancies' 0.6 eV; formation energies were 0.5 eV off for Schottky and Frenkel pairs, nearly all in halides, and a like calculation of neutral oxygen vacancies was 0.8 eV off."}}, "run_times": {"this_property": ["Our DFT code, r²SCAN single point (54 atoms, 16 k-points): 23 s on 4 vCPUs (AMD EPYC).", "Our DFT code, HSE06 single point with band energies (54 atoms, 12 k-points, bands at 2 k-points): 6.3 min on 32 vCPUs (Intel Xeon).", "Our DFT code, r²SCAN single point with band energies (54 atoms, 30 k-points, bands at 4 k-points): 27 s on 4 vCPUs (Intel Xeon 6975P-C).", "Our DFT code, r²SCAN DFPT Γ-point phonons, permittivity and Born charges with their ground state (54 atoms, 16 k-points, further k-points of its own for the field's response): 2.1 min on 16 vCPUs (AMD EPYC).", "pydefect, finite-size charge corrections, 18 runs: 2 to 7 s each on 4 vCPUs (AMD EPYC), summing to 51 s.", "Its runs, timed or not, include those on the perfect crystal, and any on an element, but not those behind its hull of competing phases."]}}